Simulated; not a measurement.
{"material": "amorphous Ta₅₅Ba₁₉Ge₁₅Si₁₁ oxide", "nominal_atomic_percent": {"Ba": 6.16, "Ge": 4.86, "O": 67.59, "Si": 3.57, "Ta": 17.83}, "how_its_cells_were_made": "The learned potential PET-MAD-S 1.6 cooled 6 melts of about 101 atoms (starting temperature 4000 to 4400 K) at 88 to 97 K/ps, with its pressure corrected to DFT's, to 45% of their starting temperature, and then to 300 K in a few ps. VASP, in r²SCAN+rVV10 without spin, then relaxed each glass's atoms and volume at 0 K. Springs kept the hot anions from pairing. So fast a quench leaves more disorder than a real glass has, and the composition may really crystallise or unmix.", "cells": 6, "density": {"method": "The volume that VASP's r²SCAN+rVV10 gave after the learned potential's quench.", "known_error": "It was 4% from the measured density (root mean square) in 45 oxide glasses and dense films.", "g_per_cm3": 6.09}, "thermal_conductivity": {"method": "Calculated by the harmonic theory of Allen and Feldman, in r²SCAN+rVV10 without spin, by our plane-wave PAW DFT code. That relaxed each cell's atoms again at its volume, to 0.003 eV/Å, and found its force constants by perturbation theory, at 500 eV and Γ. They were interpolated to 4×4×4 wavevectors, with the long-ranged forces of the Born charges. A mode's diffusivity sums its couplings to the others by the heat flux, and we gave that sum's delta function a Gaussian's standard deviation of 1 to 1.1 meV, which is four spacings of the lower half of the modes. The modes have Bose–Einstein statistics, and the structure is frozen at every temperature. Anharmonicity, the long free paths of sound waves, any electrons' heat and a film's interfaces are left out.", "known_error": "It usually reads low, and it failed its check on films. For about 55 bulk oxide glasses at room temperature, it gave a median 0.8 of the measured value, and 0.65 to 1.1 for eight in ten. About a quarter of those were measured as diffusivities, which we multiplied by our own heat capacities. For 19 oxide and nitride films the median was 0.8 too, but that range was 0.5 to 1.6, and it predicted the changes between one laboratory's films no better than assuming none. In–Zn and In–Ga–Zn oxides read 0.45 to 0.75, and no oxide of Hf or Zr could be checked. Other temperatures are nearly unchecked, and the cold values can be much lower still, as Si₃N₄'s was at 100 K.", "numerical_tests": "In tests on three to fourteen oxide cells each, other k-points, a higher cutoff or HSE06 moved the value at 300 K by under 2%. Twice the atoms moved Al₂O₃'s by 2%, and SiO₂'s by −1 ± 8%. VASP's force constants, with our own sum, agreed within 3% in two cells.", "cautions": ["Some of these results are doubtful; see the notes after them."], "at_300_k_w_per_m_k": 0.527, "its_standard_error_over_the_cells": 0.01, "by_cell_at_300_k_w_per_m_k": {"1": 0.467, "2": 0.514, "3": 0.567, "4": 0.522, "5": 0.539, "6": 0.551}, "thermal_diffusivity_at_300_k_mm2_per_s": 0.265, "by_temperature_w_per_m_k": {"100 K": 0.302, "150 K": 0.388, "200 K": 0.449, "250 K": 0.493, "300 K": 0.527, "400 K": 0.572, "500 K": 0.599, "600 K": 0.615}, "notes_on_the_results": {"cautions": ["In cell 2, some interpolated modes away from Γ are imaginary, and are left out."]}}, "minimum_thermal_conductivity": {"method": "Cahill and Pohl's formula, for comparison, with the speeds of sound from Voigt's averages of VASP's r²SCAN+rVV10 elastic constants. For those a learned potential proposed how the ions follow a strain.", "known_error": "For about 75 oxides and nitrides, the value at 300 K was a median 1.0 times the measured one, and 0.7 to 1.6 for eight in ten. Such cells' Young's moduli average about a fifth under the measured ones, so the speeds are probably a tenth low.", "longitudinal_and_transverse_speeds_km_per_s": [3.76, 2.07], "at_300_k_w_per_m_k": 0.67, "at_high_temperature_w_per_m_k": 0.72}, "thermodynamics": {"method": "Our harmonic sums over the same r²SCAN+rVV10 modes of our DFT code, at constant volume.", "known_error": "They weren't checked against measurements. They leave out anharmonicity, expansion, the glass transition and the configurational entropy.", "heat_capacity_j_per_g_k": {"100 K": 0.15, "150 K": 0.213, "200 K": 0.26, "250 K": 0.297, "300 K": 0.326, "400 K": 0.365, "500 K": 0.389, "600 K": 0.404}, "vibrational_entropy_at_300_k_j_per_k_and_mole_of_atoms": 21.2, "zero_point_energy_mev_per_atom": 72.8}, "vibrations": {"method": "Our sums over the same harmonic r²SCAN+rVV10 modes and Allen–Feldman diffusivities of our DFT code, with the cells pooled. A participation ratio is 1 where all atoms share a mode's energy equally.", "known_error": "They weren't checked against measurements. In four cells of various glasses, VASP's wavenumbers agreed within about 5 cm⁻¹ (root mean square). So small a cell describes the lowest band poorly, and overstates a localised mode's participation ratio.", "columns": ["per cent of the modes", "their mean diffusivity in mm²/s", "per cent of the conductivity at 300 K", "their mean participation ratio at Γ", "per cent of the infrared intensity at Γ, by the Born charges of every cell"], "by_wavenumber_per_cm": {"0 to 100": [13.7, 0.447, 31.2, 0.22, 1.0], "100 to 200": [17.6, 0.276, 24.0, 0.35, 4.3], "200 to 300": [15.2, 0.244, 17.0, 0.37, 9.7], "300 to 400": [12.8, 0.216, 11.3, 0.32, 11.2], "400 to 500": [10.0, 0.157, 5.6, 0.22, 10.3], "500 to 600": [7.3, 0.122, 2.7, 0.13, 13.5], "600 to 700": [6.1, 0.186, 2.8, 0.13, 16.7], "700 to 800": [5.6, 0.266, 2.9, 0.15, 14.2], "800 to 900": [5.4, 0.203, 1.7, 0.14, 8.4], "900 to 1000": [4.1, 0.138, 0.7, 0.1, 6.5], "1000 to 1100": [2.1, 0.093, 0.2, 0.05, 3.8], "1100 to 1200": [0.2, 0.04, 0.0, 0.03, 0.4]}}, "dielectric_response": {"method": "Perturbation theory in r²SCAN+rVV10 by our DFT code, on a shifted 2×2×2 mesh, with the ions' part from the harmonic modes at Γ. One soft mode can dominate that part in a cell, so these are medians over every cell.", "known_error": "These weren't themselves checked against measurements. In 356 oxide cells both constants were a median 2% above those of a method in VASP, whose static constant erred by about 25% against measured oxides. That one was 1.6 to 1.8 times too high for five of nine films with much La or Zr, and only 0.4 to 0.6 of the four highest measured constants, those of Nb₂O₅, SrTa₂O₆, LaLuO₃ and a bismuth borate.", "electronic_dielectric_constant": 3.51, "static_dielectric_constant": 14.6, "mean_born_charges_e": {"Ba": 2.83, "Ge": 3.7, "O": -2.17, "Si": 3.64, "Ta": 5.54}}, "run_times": ["r²SCAN+rVV10 relaxation, perturbation theory with a field and Allen–Feldman sums in our DFT code, 6 runs (99 to 102 atoms): 644 to 788 s each on 16 vCPUs (AMD EPYC)."]}